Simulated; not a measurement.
{"formula": "K3Sr(BO3)2", "space_group": "P-3m1", "property": "magnetic ground state among collinear orders", "method": {"name": "r²SCAN", "program": "dft", "known_error": "On oxides and halides that come out as metals without a U in our tests, it told rightly whether a magnet has a net moment or is an antiferromagnet in 25 of 44, and gave moments to 32 of 38 that have no magnetic order. Its competing phases and elements may have used any of our builds. Put on one zero, their energies agreed within 0.13 meV per atom in nine of ten, but about one magnetic run in fifty ended in another state."}, "notes": ["The moments are spins alone, and a site's is that within a sphere whose radius is about 0.4 of its atom's shortest bond.", "r²SCAN can give a metal moments that are too large, or that the real one lacks, and can choose the wrong order."], "caution": "Some of these results are doubtful; see the notes after them.", "values": {"magnetic_order": "ferromagnetic", "kind_of_order_is_decided_in_this_method": false, "net_moment_μB_per_formula_unit": 1.0, "magnetisation_T": 0.06, "site_moments_μB": {"O": 0.11}, "spin_polarisation_at_fermi_level_percent": -100, "whole_band_gap_of_the_insulating_spin_eV": 4.24, "list_of_orders": [{"order": "parallel spins", "energy_meV_per_magnetic_atom": 0}, {"order": "no moments", "energy_meV_per_magnetic_atom": 19.1}]}, "structure": {"cell": {"a": 5.72, "c": 6.889}, "sites": [["K", "1a", 0, 0, 0], ["K", "2d", "1/3", "2/3", 0.2455], ["Sr", "1b", 0, 0, 0.5], ["B", "2d", "1/3", "2/3", 0.7271], ["O", "6i", 0.1949, 0.8051, 0.727]], "relaxed_in": "r²SCAN", "starting_structure": "a calculated one from the Alexandria database"}, "ground_state": {"method": "r²SCAN", "program": "dft", "energy_above_hull_meV_per_atom": 37}, "notes_on_the_results": {"notes": ["By their coarse meshes of k-points, the list's energies can be several meV off.", "The polarisation is averaged over about 0.1 eV, and is negative since it favours the minority spin.", "The magnetic order is undecided, since a rougher run with opposed spins, which are slight within the atomic spheres, ended near or below parallel spins and wasn't followed up. The values are for the lowest of the other states.", "No state is clearly lower than this one, of those found from seven collinear starts. The list's distances and energies, per O, are from rougher runs with fewer k-points, on the structure relaxed from parallel spins. With the full k-points, and relaxed only where that promised a gain, the best other state lies 18.8 meV per O higher. One rougher run, whose opposed spins are slight within the atomic spheres, ended 0.1 meV per O above parallel spins, and isn't counted among the other states. So parallel spins may lead by less or not at all.", "The ground state's Fermi level lies about 0.4 eV below a gap of about 3.4 eV, with 1 hole between them for every 12 atoms. It is a half-metal, with its gap in the majority spin. The crystal's carriers and moments are those of holes in its anions' p bands. A functional without exact exchange spreads such holes too far, and so can a hybrid on the same symmetric structure. A real crystal would probably trap them, on single anions or in bonds between two, and not be a magnetic metal."]}}